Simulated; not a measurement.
{"formula": "Zr3PtO", "space_group": "Cmcm", "property": "plasma frequency and Fermi velocity", "method": {"name": "r²SCAN", "program": "The DFT code and BoltzTraP2 26.3.1", "known_error": "In our tests on 28 metals, its plasma frequencies missed the measured ones by 13% in the median and were mostly too high, most of all in the magnets Fe and FeSn, at 1.7 and 2.6 times the measured."}, "notes": ["BoltzTraP2 interpolated the bands from 1450 irreducible k-points. The sums over the Fermi surface are at 300 K, without spin–orbit coupling. The plasma frequency is Drude's, unscreened. All electrons are taken to have one mean free path λ, which isn't calculated. Correlations that make electrons heavier are left out."], "structure": {"cell": {"a": 3.406, "b": 11.17, "c": 8.968}, "sites": [["Zr", "4c", 0, 0.0556, 0.25], ["Zr", "8f", 0, 0.3686, 0.0522], ["Pt", "4c", 0, 0.7567, 0.25], ["O", "4a", 0, 0, 0]], "relaxed_in": "r²SCAN", "starting_structure": "a calculated one from the Open Quantum Materials Database"}, "values": {"plasma_frequency_eV": 3.23, "rms_fermi_velocity_1e5_m_per_s": 3.63, "resistivity_times_mean_free_path_1e-16_ohm_m2": 17.9, "lowest_plasma_frequency_eV": 2.8, "highest_plasma_frequency_eV": 3.84, "resistivity_times_mean_free_path_along_best_axis_1e-16_ohm_m2": 13.7, "resistivity_times_mean_free_path_along_worst_axis_1e-16_ohm_m2": 22.2}, "ground_state": {"method": "r²SCAN", "program": "dft", "energy_above_hull_meV_per_atom": 0, "magnetic_order": "none"}, "notes_on_the_results": {"notes": ["The plasma frequency is 3.84 eV along a, 2.95 along c and 2.80 along b, with a root mean square of 3.23. On their own k-mesh, these sums have 0.52 states per eV and atom at the Fermi level.", "The resistivity times λ is 13.7 × 10⁻¹⁶ Ω m² along a, 20.2 along c and 22.2 along b, with a harmonic mean of 17.9."]}, "run_times": {"this_property": ["r²SCAN single point with band energies, 7 runs (10 atoms, 288 k-points): from 9 s (bands at 88 k-points) to 35 s (bands at 1,450 k-points) on 16 vCPUs (AMD EPYC), summing to 2.2 min.", "BoltzTraP2, band interpolation and Boltzmann transport, 4 runs (10 atoms, 8 bands): from 3 s (88 irreducible k-points) to 16 s (1,450 irreducible k-points) on 4 vCPUs (AMD EPYC), summing to 28 s.", "Together these used 37 vCPU-minutes."]}}